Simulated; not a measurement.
{"formula": "CdIn2GeAs4", "space_group": "I-42m", "property": "point defect", "of": {"defect": "Sn on In's site"}, "method": {"name": "r²SCAN+rVV10 supercell at one k-point, searched from several starting structures in PBEsol, corrected for its size, and set against HSE06's band edges", "program": "VASP 6.6.1, with our DFT code for the band edges and the permittivity, and pydefect 0.10.1 for the correction", "known_error": "Twenty donors' levels were 0.15 eV from measured ones on average, but the seven deeper than 0.1 eV were 0.4 off and the worst 1.4; formation energies were 0.5 eV off for Schottky and Frenkel pairs, nearly all in halides, and a like calculation of neutral oxygen vacancies was 0.8 eV off."}, "notes": ["Charges from +1 to −1 were calculated, in a supercell of 48 atoms whose images lie 11.2 Å apart. There, at one mean-value k-point, away from Γ, VASP relaxed eight defect structures with PBEsol, and then, with r²SCAN+rVV10, the best at each charge that the defect held. A relaxation stops, often at its first step in the second functional, once it is predicted to gain under 4 meV more in the first or 8 meV in the second, and that gain is counted. One that runs out of steps may have up to 50 meV left. The size correction (after Kumagai and Oba) uses a static permittivity of 15.4 to 15.5 by axis, from our DFT code's perturbation theory with r²SCAN. That functional gives this crystal a direct gap of only 0.16 eV, so the permittivity is a rough one, from a coarse k-mesh that avoids the points of high symmetry."], "caution": "Some of these results are doubtful; see the notes after them.", "values": {"host_band_gap_eV": 0.47, "stable_charges": [1, 0], "transition_levels": [{"charges": "+1/0", "above_valence_band_eV": 0.46, "below_conduction_band_eV": 0.0, "kind": "shallow donor"}], "formation_energy_with_fermi_level_at_valence_band_top_eV": {"+1": -0.29, "0": 0.17}, "formation_energy_with_fermi_level_in_mid_gap_eV": -0.06, "growth_for_these_energies": {"favours_the_defect": "most", "chemical_potentials_from_elements_at_0_K_eV": {"Sn": -0.24, "In": -0.66}, "in_equilibrium_with": ["the phases into which the crystal would decompose, in its place", "solid InAs from the Materials Project", "solid GeAs from the Materials Project", "solid CdSnAs₂ from the Materials Project"]}}, "structure": {"cell": {"a": 6.024, "c": 11.69}, "sites": [["Cd", "2a", 0, 0, 0], ["In", "4d", 0, 0.5, 0.25], ["Ge", "2b", 0, 0, 0.5], ["As", "8i", 0.235, 0.235, 0.3811]], "relaxed_in": "r²SCAN+rVV10", "starting_structure": "a calculated one from the Alexandria database"}, "ground_state": {"method": "r²SCAN+rVV10", "program": "our DFT code", "energy_above_hull_meV_per_atom": 6, "magnetic_order": "none"}, "notes_on_the_results": {"notes": ["Aligned by the mean electrostatic potential, HSE06's valence-band top lies 0.14 eV below r²SCAN+rVV10's, and its conduction-band bottom 0.18 eV above r²SCAN+rVV10's, whose gap is 0.14 eV with the supercell's settings. Unless it is said below, a deep level stays put while those edges move, so its depth changes by that edge's shift.", "The level (+1/0) is shallow: no deeper state of its electron was found by a search that began in PBEsol, and a hydrogen-like model with a calculated band mass of 0.051 free-electron masses binds it by under 0.01 eV.", "At a charge of +1, it has 4 As at 2.62 Å, where In had 4 As at 2.63 Å.", "These energies put the crystal 6 meV per atom above its competing phases of other formulas, which is within the functional's error, so it is taken as level with them, which narrows the chemical potentials' range or fixes them.", "With the Fermi level at the valence-band top, the formation energy is 2.50 eV at a charge of −1. By these runs that charge is never stable, and in a larger cell the defect may not keep it.", "With the Fermi level less than 0.29 eV above the valence-band top its energy is below zero, so it would form until it had pushed the Fermi level back.", "With so narrow a gap in r²SCAN the bands are far from parabolic, so the band mass is rough, and so is a shallow level's depth. Only the nearest neighbours are listed, so longer bonds may be left out.", "The remaining notes are on the crystal's structure and ground state.", "In r²SCAN+rVV10, a gap as narrow as this crystal's is often half the real one, or less."]}, "run_times": {"this_property": ["Our DFT code, r²SCAN single point, 2 runs (8 atoms): 11 s (75 k-points) and 14 s (200 k-points) on 4 vCPUs (AMD EPYC).", "Our DFT code, r²SCAN single point with band energies, 5 runs (8 atoms, 5×5×5 k-mesh): from 8 s (bands at 4 k-points) to 22 s (bands at 70 k-points) on 4 vCPUs (AMD EPYC), summing to 64 s.", "Our DFT code, HSE06 single point (8 atoms, 75 k-points): 41 s on 16 vCPUs (AMD EPYC).", "Our DFT code, HSE06 single point with band energies (8 atoms, 75 k-points, bands at 3 k-points): 69 s on 16 vCPUs (AMD EPYC).", "Our DFT code, r²SCAN DFPT permittivity and Born charges with their ground state (8 atoms, 75 k-points): 11 min on 4 vCPUs (AMD EPYC).", "Our DFT code, r²SCAN DFPT Γ-point phonons with their ground state (8 atoms, 75 k-points): 10 min on 16 vCPUs (AMD EPYC).", "pydefect, finite-size charge corrections, 8 runs: 2 to 3 s each on 4 vCPUs, summing to 17 s.", "Its runs, timed or not, include those on the perfect crystal, and any on an element, but not those behind its hull of competing phases."]}}